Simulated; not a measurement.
{"formula": "La8Ru3Ir2", "space_group": "C2/m", "property": "Bader charges", "method": {"name": "r²SCAN, with Bader's analysis of the density", "program": "our DFT code", "known_error": "In our tests on over 100 crystals, our DFT code's and VASP's mean charges of an element differed by 0.01 e in the median, and by about 0.3 e at most, in perchlorates, where our DFT code's match a calculation with all the electrons."}, "notes": ["Sites are numbered by element in the order of the structure's list, and are given only where an element's atoms differ by 0.05 e or more.", "A Bader charge is not an oxidation state: in a salt it's usually smaller, and in an alloy it also counts how the atoms share the space.", "Our own script averages the atoms' charges, and gives any maximum of the density on a bond between two like atoms of a non-metal or metalloid to those atoms.", "Electrons between the atoms, as in an electride, count as an atom's unless the density has a maximum there.", "The values leave out spin–orbit coupling."], "caution": "The crystal's structure or ground state is in some doubt; see the notes after the results.", "structure": {"cell": {"a": 12.92, "b": 8.536, "c": 7.092, "beta": 90.26}, "sites": [["La", "4i", 0.1115, 0, 0.3288], ["La", "4i", 0.3838, 0, 0.6599], ["La", "8j", 0.1285, 0.2492, 0.834], ["Ru", "2a", 0, 0, 0], ["Ru", "4h", 0, 0.2686, 0.5], ["Ir", "4i", 0.2467, 0, 0.9952]], "relaxed_in": "r²SCAN", "starting_structure": "a calculated one from the Alexandria database"}, "values": {"mean_charges_e": {"La": 1.12, "Ru": -1.68, "Ir": -1.96}, "charges_of_unlike_sites_e": {"La1": 1.1, "La2": 1.02, "La3": 1.18, "Ru1": -1.37, "Ru2": -1.84}, "mean_basin_volumes_Å3": {"La": 28.2, "Ru": 31.6, "Ir": 35.4}}, "ground_state": {"method": "r²SCAN", "program": "our DFT code", "energy_above_hull_meV_per_atom": 36, "magnetic_order": "none"}, "notes_on_the_results": {"notes": ["The remaining notes are on the crystal's structure and ground state.", "Started from a learned potential's guess instead, DFT relaxes the crystal into another form, with space group C2/m and 29.89 Å³ per atom, which is 9 meV per atom lower.", "Another structure of this formula, one from Alexandria in space group C2/m too but with its atoms arranged differently, lies 8 meV per atom below the crystal."]}, "run_times": {"this_property": ["Our DFT code, r²SCAN single point with Bader charges (13 atoms, 240 k-points): 28 s on 16 vCPUs (AMD EPYC)."]}}